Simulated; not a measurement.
{"material": "amorphous Si₅₂Al₄₈ oxide", "family": "silicate glasses and oxynitrides", "design": {"base": "Si", "second": "Al", "second_percent": 48, "third": null, "third_percent": 0, "fourth": null, "fourth_percent": 0, "nitrogen": 0}, "nominal_atomic_percent": {"Al": 17.39, "O": 63.77, "Si": 18.84}, "method": "One cell of this glass, which learned potentials quenched from the melt and DFT then relaxed. One cell's values scatter about the glass's. Springs kept the hot anions from pairing. So fast a quench leaves more disorder than a real glass has, and the composition may really crystallise or unmix. VASP then calculated the cells in r²SCAN+rVV10 at one k-point, without spin. A cell counts as relaxed if no force is over 0.15 eV/Å. A learned potential proposes how the ions follow a strain or a field, and directions in which it slides are pinned. That can leave one cell's modulus a fifth too high. The moduli are Voigt's averages, an upper bound. Neighbours are counted within 1.32 times the cation's usual distance to its three nearest anions, and their means are over the cations. The mean bond length averages each kind of bond's median. The formation energy is from the elements' crystals and molecules, whose runs had their own cutoff and k-meshes, with no correction. The electrons' responses are plain r²SCAN's. The spectrum is of independent electrons on a finer mesh, with the empty bands raised by HSE06's shift. Tauc's line is fitted where α is 30,000 to 200,000 per cm, and no gap is given where it ends well below the cells' lowest transitions. The index is at 633 nm, from ε∞ in a finite field, with that spectrum's dispersion.", "check_against_measurements": {"summary": "Against measurements on dense films and bulk glasses of oxides and oxynitrides, this method's mean error, and its root-mean-square error in a change, were: density 1% low and 5% (45 cases); Young's modulus 18% low and 21% (29 cases); index 1% high and 3% (34 cases); dielectric constant κ 3% low and 37% (76 cases); Tauc gap 13% low and 23% (31 cases, and 1 with no value). Over amorphous materials of all sorts, they were 1% high and 2% for 50 bond lengths, and 1% high and 13% for 53 coordination numbers. No formation energy or thermal conductivity was compared.", "properties": {"density": {"bar": "met", "least_change_taken_as_resolved": "12%"}, "Young's modulus": {"bar": "missed, with an error in a change of 21% (23% among films), against a bar of 11% and 64% for predicting no change", "least_change_taken_as_resolved": "26%"}, "refractive index": {"bar": "missed, with an error in a change of 4.1% among films, against a bar of 3.5% and 19% for predicting no change", "least_change_taken_as_resolved": "7%"}, "dielectric constant κ": {"bar": "missed, with an error in a change of 37% (45% among films), against a bar of 15% and 90% for predicting no change", "least_change_taken_as_resolved": "57%"}, "Tauc gap": {"bar": "missed, with an error in a change of 23%, against a bar of 9% and 39% for predicting no change", "least_change_taken_as_resolved": "26%"}, "mean bond length": {"bar": "missed, with an error in a change of 2.7% among films, against a bar of 2% and 22% for predicting no change", "least_change_taken_as_resolved": "4%"}, "mean coordination number": {"bar": "missed, with an error in a change of 13% (15% among films), against a bar of 10% and 69% for predicting no change", "least_change_taken_as_resolved": "17%"}}}, "atoms_in_the_cell": {"Al": 18, "O": 65, "Si": 19}, "density_g_per_cm3": 2.695, "youngs_modulus_gpa": 85.954, "mean_coordination": 4.216, "mean_bond_length_angstrom": 1.716, "formation_energy_ev_per_atom": -3.044, "bulk_modulus_gpa": 53.543, "shear_modulus_gpa": 34.871, "failures": [], "structure_from_the_learned_potential": {"cubic_cell_side_angstrom": 10.895, "positions_angstrom": {"Al": [[7.056, 4.809, 10.82], [7.237, 3.06, 3.81], [1.773, 8.78, 0.933], [5.528, 5.832, 8.768], [0.466, 9.255, 3.348], [10.127, 3.976, 3.437], [4.472, 4.822, 3.949], [2.17, 2.156, 8.114], [8.148, 10.607, 10.418], [5.233, 2.952, 9.115], [8.658, 0.502, 2.702], [2.452, 6.307, 7.232], [3.036, 4.698, 9.754], [8.041, 0.263, 5.276], [4.514, 8.215, 7.79], [4.709, 0.226, 0.304], [1.506, 6.31, 2.98], [2.592, 8.557, 5.035]], "O": [[0.004, 9.301, 7.495], [10.428, 0.036, 2.852], [5.856, 4.275, 7.783], [9.735, 6.997, 10.239], [3.668, 5.786, 8.427], [1.125, 1.137, 9.053], [7.545, 8.24, 5.596], [0.608, 1.177, 0.708], [2.541, 9.344, 8.421], [0.593, 8.873, 10.187], [8.002, 9.964, 3.734], [10.426, 2.974, 9.935], [7.719, 3.215, 10.852], [5.626, 1.745, 10.847], [6.787, 0.019, 6.354], [2.989, 0.877, 7.28], [2.074, 2.749, 5.548], [4.852, 9.987, 7.832], [1.224, 7.14, 8.173], [4.928, 7.646, 9.487], [5.435, 4.536, 10.106], [3.833, 9.181, 4.008], [5.702, 1.608, 8.14], [10.536, 3.709, 5.122], [8.622, 7.285, 7.715], [6.452, 3.234, 5.322], [3.184, 0.71, 4.256], [3.815, 3.26, 3.643], [1.324, 4.869, 9.602], [5.745, 9.656, 0.202], [1.19, 9.813, 5.173], [0.002, 8.457, 1.613], [9.904, 2.46, 2.456], [3.314, 5.856, 3.053], [9.767, 5.053, 8.497], [3.666, 0.423, 9.837], [2.097, 7.076, 1.406], [4.671, 5.158, 5.641], [6.511, 2.725, 2.285], [9.589, 0.492, 9.895], [3.334, 4.975, 0.541], [7.337, 5.579, 6.062], [0.281, 5.183, 2.852], [5.922, 7.177, 7.397], [7.815, 0.741, 1.111], [7.407, 5.896, 9.44], [1.417, 7.727, 3.971], [8.154, 7.179, 3.301], [7.592, 5.754, 1.24], [9.986, 8.681, 4.67], [9.636, 0.045, 5.913], [1.476, 2.107, 3.046], [1.646, 5.32, 6.057], [1.931, 9.906, 2.407], [8.074, 1.509, 4.054], [0.785, 3.358, 7.59], [3.278, 9.021, 0.143], [4.249, 0.195, 1.959], [3.412, 3.126, 8.987], [8.384, 4.463, 3.462], [7.205, 10.483, 8.983], [6.017, 5.354, 3.309], [8.759, 9.19, 0.306], [3.296, 7.754, 6.478], [4.818, 7.174, 1.143]], "Si": [[7.382, 7.061, 6.679], [8.92, 6.333, 8.998], [6.265, 0.163, 7.844], [10.852, 1.406, 10.104], [1.062, 8.656, 8.558], [10.654, 9.735, 5.959], [8.378, 8.448, 4.238], [0.967, 3.868, 5.968], [3.531, 6.239, 1.444], [7.489, 5.739, 2.818], [0.265, 1.458, 2.244], [3.414, 10.74, 8.399], [0.091, 4.121, 8.979], [2.709, 2.237, 4.122], [10.077, 8.352, 0.17], [3.397, 10.461, 3.128], [6.053, 4.512, 6.186], [4.764, 8.399, 0.042], [6.918, 2.168, 0.86]]}}, "structure_relaxed_by_dft": {"cubic_cell_side_angstrom": 10.826, "positions_angstrom": {"Al": [[7.009, 4.792, 10.751], [7.14, 3.069, 3.786], [1.776, 8.744, 0.924], [5.482, 5.816, 8.736], [0.461, 9.201, 3.328], [10.039, 3.918, 3.368], [4.428, 4.826, 3.951], [2.149, 2.127, 7.985], [8.06, 10.493, 10.396], [5.191, 2.928, 9.059], [8.657, 0.606, 2.676], [2.418, 6.248, 7.16], [2.991, 4.654, 9.698], [8.009, 0.31, 5.234], [4.425, 8.148, 7.778], [4.686, 0.225, 0.294], [1.459, 6.264, 2.925], [2.581, 8.484, 4.984]], "O": [[0.019, 9.274, 7.473], [10.395, 0.02, 2.818], [5.814, 4.252, 7.761], [9.702, 6.943, 10.158], [3.614, 5.763, 8.383], [1.105, 1.093, 8.925], [7.449, 8.215, 5.542], [0.708, 1.172, 0.675], [2.58, 9.221, 8.386], [0.607, 8.82, 10.141], [7.982, 9.96, 3.697], [10.325, 2.899, 9.857], [7.695, 3.212, 10.776], [5.583, 1.754, 10.746], [6.747, 0.014, 6.286], [2.972, 0.824, 7.191], [2.057, 2.707, 5.559], [4.847, 9.904, 7.801], [1.186, 7.067, 8.111], [4.904, 7.572, 9.464], [5.388, 4.51, 10.063], [3.841, 9.084, 3.963], [5.67, 1.595, 8.079], [10.442, 3.644, 5.051], [8.57, 7.27, 7.648], [6.357, 3.219, 5.294], [3.205, 0.691, 4.258], [3.806, 3.249, 3.653], [1.278, 4.818, 9.589], [5.767, 9.609, 0.205], [1.208, 9.761, 5.138], [0.008, 8.394, 1.627], [9.836, 2.38, 2.391], [3.258, 5.817, 3.044], [9.672, 5.002, 8.426], [3.632, 0.429, 9.773], [2.085, 7.032, 1.365], [4.6, 5.155, 5.645], [6.433, 2.748, 2.252], [9.561, 0.386, 9.928], [3.315, 4.917, 0.55], [7.284, 5.551, 6.024], [0.259, 5.112, 2.759], [5.857, 7.139, 7.362], [7.746, 0.747, 1.109], [7.347, 5.884, 9.377], [1.39, 7.669, 3.931], [8.135, 7.159, 3.278], [7.528, 5.755, 1.226], [9.922, 8.653, 4.676], [9.607, 0.106, 5.875], [1.48, 2.102, 3.055], [1.598, 5.288, 5.976], [1.938, 9.86, 2.395], [8.039, 1.57, 4.036], [0.753, 3.344, 7.537], [3.305, 8.997, 0.182], [4.266, 0.216, 1.957], [3.369, 3.102, 8.891], [8.317, 4.436, 3.421], [7.203, 10.407, 8.906], [5.97, 5.366, 3.32], [8.657, 9.068, 0.35], [3.256, 7.69, 6.424], [4.813, 7.126, 1.185]], "Si": [[7.311, 7.041, 6.632], [8.861, 6.305, 8.923], [6.24, 0.151, 7.783], [10.803, 1.346, 10.025], [1.063, 8.585, 8.514], [10.607, 9.711, 5.936], [8.319, 8.44, 4.212], [0.924, 3.832, 5.92], [3.515, 6.19, 1.441], [7.442, 5.735, 2.805], [0.322, 1.419, 2.205], [3.41, 10.657, 8.339], [0.058, 4.072, 8.934], [2.717, 2.211, 4.13], [10.011, 8.286, 0.191], [3.413, 10.387, 3.111], [5.99, 4.497, 6.17], [4.777, 8.344, 0.077], [6.868, 2.172, 0.841]]}}, "run_times": ["melt and quench on the learned potential PET-MAD-S 1.6 (with VASP's single points, to correct its pressure), 2 runs (102 atoms): 4,038 to 8,726 s each on 4 vCPUs (AMD EPYC, Intel Xeon).", "r²SCAN+rVV10 relaxation in VASP, 6 runs (97 to 102 atoms): 244 to 428 s each on 16 vCPUs (AMD EPYC, Intel Xeon).", "r²SCAN response to a field in VASP, 4 runs (97 to 102 atoms): 554 to 1,628 s each on 16 vCPUs (AMD EPYC, Intel Xeon).", "r²SCAN+rVV10 force constants in VASP, 4 runs (97 to 102 atoms): 451 to 645 s each on 16 vCPUs (AMD EPYC, Intel Xeon).", "r²SCAN+rVV10 elastic constants in VASP, with no result: 1,181 s on 16 vCPUs (AMD EPYC).", "HSE06 levels in VASP, 4 runs (97 to 102 atoms): 114 to 128 s each on 16 vCPUs (AMD EPYC, Intel Xeon).", "r²SCAN optical spectrum in VASP, 4 runs (97 to 102 atoms): 387 to 693 s each on 16 vCPUs (AMD EPYC, Intel Xeon).", "melt and quench on the learned potential PET-MAD-S 1.6, 4 runs (97 to 102 atoms): 3,425 to 6,563 s each on 4 vCPUs (AMD EPYC, Intel Xeon).", "r²SCAN response to a field in VASP (again, by damped steps, as the Born charges had missed their sum rule), 3 runs (97 to 102 atoms): 1,626 to 2,547 s each on 16 vCPUs (AMD EPYC).", "r²SCAN+rVV10 elastic constants in VASP, 5 runs (97 to 102 atoms): 602 to 1,305 s each on 16 vCPUs (AMD EPYC, Intel Xeon)."]}